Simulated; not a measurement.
{"formula": "TiFeCoAl", "space_group": "F-43m", "property": "Raman spectrum", "method": {"name": "harmonic modes at Γ, from force constants, Born charges and Raman tensors by perturbation theory in r²SCAN, with Placzek's formula for a powder's areas at 532 nm and 300 K, off resonance", "program": "The DFT code, with our own scripts for the modes, their symmetries and their areas", "known_error": "In our tests on 40 insulators, half of 110 measured Raman lines were met within 1.4%, and nine in ten within 7%."}, "notes": ["Strongest means of largest area. Widths aren't calculated, and a narrow line may stand taller.", "Stability away from Γ wasn't calculated.", "The remaining notes are on the crystal's structure and ground state.", "In an intermetallic compound, boride, carbide or silicide of a transition metal, the gap in r²SCAN can be too wide as well as too narrow."], "caution": "Some of these results are doubtful; see the notes after them.", "values": {"lines_allowed_by_symmetry": 3, "strongest_line_cm-1": null, "strongest_line_percent_of_area": null, "strongest_line_efficiency_1e-9_per_cm_per_sr": null, "total_efficiency_1e-9_per_cm_per_sr": null, "lines": [{"frequency_cm-1": 286, "symmetry": "T2", "area_percent_of_strongest": null, "kinetic_energy_and_motion": "Co 66%, Ti 19%"}, {"frequency_cm-1": 298, "symmetry": "T2", "area_percent_of_strongest": null, "kinetic_energy_and_motion": "Fe 52%, Ti 48%"}, {"frequency_cm-1": 366, "symmetry": "T2", "area_percent_of_strongest": null, "kinetic_energy_and_motion": "Al 85%"}], "optical_modes_by_where_symmetry_allows_them": {"Raman and infrared": "3T2"}, "mean_electronic_permittivity": 35.6}, "structure": {"cell": {"a": 5.761}, "sites": [["Ti", "4a", 0, 0, 0], ["Fe", "4c", 0.25, 0.25, 0.25], ["Co", "4d", 0.75, 0.75, 0.75], ["Al", "4b", 0.5, 0.5, 0.5]], "relaxed_in": "r²SCAN", "starting_structure": "a calculated one from the Materials Project"}, "ground_state": {"method": "r²SCAN", "program": "dft", "energy_above_hull_meV_per_atom": 0, "magnetic_order": "none"}, "notes_on_the_results": {"notes": ["In r²SCAN the least direct gap is only 0.44 eV, under our limit of 0.7 eV, below which a response of third order depends strongly on the gap, and may not be converged. So the lines' areas are unsettled, and nothing that rests on them counts as a value.", "By the unsettled areas, the line of largest area, at 286 cm⁻¹ and of symmetry T2, has an efficiency of 3572 × 10⁻⁹ per cm and steradian, and 70% of the area of all the transverse lines. Together, they have 5083 × 10⁻⁹ per cm and steradian.", "With a least direct gap of only 0.44 eV in r²SCAN, the Raman strengths are rough, and in our test a gap of 1.2 eV gave ZnO the wrong strongest line. They grow fast as a gap narrows, so any error in the gap shows in them, and a laser of 2.33 eV that is near the real gap, or above it, gives other strengths, by resonance.", "Polar modes are given at their transverse frequencies, with only the Raman area that is scattered within about 15 cm⁻¹ of those. Their longitudinal and oblique waves scatter at other frequencies, up to 388 cm⁻¹, and are left out of the lines, the total and the shares."]}, "run_times": {"this_property": ["r²SCAN DFPT Γ-point phonons, permittivity and Born charges with their ground state (4 atoms, 9×9×9 k-mesh, 16×16×16 k-mesh for the density and further k-points of its own for the field's response): 2.5 min on 4 vCPUs (Intel Xeon).", "r²SCAN DFPT Raman tensors and χ⁽²⁾ with their ground state (4 atoms, 6×6×6 k-mesh, 13×13×13 k-mesh for the density and further k-points of its own for the field's response): 76 s on 16 vCPUs (AMD EPYC).", "Together these used 30 vCPU-minutes."]}}